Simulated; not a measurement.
{"formula": "MnRhCuAu", "space_group": "I-4m2", "property": "plasma frequency and Fermi velocity", "method": {"name": "r²SCAN", "program": "The DFT code and BoltzTraP2 26.3.1", "known_error": "In our tests on 28 metals, its plasma frequencies missed the measured ones by 13% in the median and were mostly too high, most of all in the magnets Fe and FeSn, at 1.7 and 2.6 times the measured."}, "notes": ["BoltzTraP2 interpolated the bands from 1445 irreducible k-points. The sums over the Fermi surface are at 300 K, without spin–orbit coupling. The plasma frequency is Drude's, unscreened. All electrons are taken to have one mean free path λ, which isn't calculated. Correlations that make electrons heavier are left out.", "These are the figures of the magnetic order that is given, and can change much with that order.", "The remaining notes are on the crystal's structure and ground state.", "r²SCAN can give a metal moments that are too large, or that the real one lacks, and can choose the wrong order."], "caution": "The crystal's structure or ground state is in some doubt; see the notes after the results.", "structure": {"cell": {"a": 3.985, "c": 7.191}, "sites": [["Mn", "2a", 0, 0, 0], ["Rh", "2c", 0, 0.5, 0.25], ["Cu", "2b", 0, 0, 0.5], ["Au", "2d", 0, 0.5, 0.75]], "relaxed_in": "r²SCAN", "starting_structure": "a calculated one from the Open Quantum Materials Database"}, "values": {"plasma_frequency_eV": 3.64, "rms_fermi_velocity_1e5_m_per_s": 3.5, "resistivity_times_mean_free_path_1e-16_ohm_m2": 14.4, "lowest_plasma_frequency_eV": 3.1, "highest_plasma_frequency_eV": 3.88, "resistivity_times_mean_free_path_along_best_axis_1e-16_ohm_m2": 13.3, "resistivity_times_mean_free_path_along_worst_axis_1e-16_ohm_m2": 17.3}, "ground_state": {"method": "r²SCAN", "program": "dft", "energy_above_hull_meV_per_atom": 34, "magnetic_order": "antiferromagnetic"}, "notes_on_the_results": {"notes": ["The plasma frequency is 3.88 eV in the ab plane and 3.10 along c, with a root mean square of 3.64. On their own k-mesh, these sums have 0.59 states per eV and atom at the Fermi level.", "The resistivity times λ is 13.3 × 10⁻¹⁶ Ω m² in the ab plane and 17.3 along c, with a harmonic mean of 14.4.", "The remaining notes are on the crystal's structure and ground state.", "The crystal's relaxation began in space group F-43m with 4 atoms in the primitive cell, and didn't keep that symmetry.", "Against the structure on which the magnetic orders were first compared, the lowest one's relaxation strains the crystal by up to 16.3%."]}, "run_times": {"this_property": ["r²SCAN single point with band energies, 14 runs (16 atoms, 1,024 k-points, spin-polarised): from 84 s (bands at 45 k-points) to 4.9 min (bands at 289 k-points) on 16 vCPUs, summing to 37 min.", "BoltzTraP2, band interpolation and Boltzmann transport, 5 runs (16 atoms, 20 bands): from 5 s (45 irreducible k-points) to 21 s (1,445 irreducible k-points) on 4 vCPUs (Intel Xeon), summing to 52 s.", "Together these used 9.8 vCPU-hours."]}}